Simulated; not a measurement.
{"formula": "Pd8Ge2S", "space_group": "C2/m", "property": "electric field gradients and quadrupole couplings", "method": {"name": "r²SCAN", "program": "dft", "known_error": "In our tests on 74 crystals, 83 quadrupole couplings of various elements lay typically 10% from the measured ones, and within 25% four times in five, though small ones can be far off."}, "caution": "Some of these results are doubtful; see the notes after them.", "values": {"sites": null}, "structure": {"cell": {"a": 14.748, "b": 4.12, "c": 5.733, "beta": 108.31}, "sites": [["Pd", "4i", 0.0924, 0, 0.4392], ["Pd", "4i", 0.1634, 0, 0.9623], ["Pd", "4i", 0.2942, 0, 0.6939], ["Pd", "4i", 0.4724, 0, 0.2205], ["Ge", "4i", 0.3202, 0, 0.3013], ["S", "2a", 0, 0, 0]], "relaxed_in": "r²SCAN", "starting_structure": "a calculated one from the Alexandria database"}, "ground_state": {"method": "r²SCAN", "program": "dft", "energy_above_hull_meV_per_atom": 47, "magnetic_order": "none"}, "notes_on_the_results": {"notes": ["The gradients are for atoms at rest. Vzz is the tensor's principal value of largest size, in 10²¹ V/m², and η its asymmetry. C_Q is the size of eQVzz/h, for ³³S, which has spin 3/2 and Q = −69.4 mb (Stone, IAEA, INDC(NDS)-0833, 2021). A site's number counts its element's sites in the structure's order. None is given as a value, since a gradient at S didn't settle.", "The gradient at S didn't settle, since its Vzz of about +0.66 changes by 0.19 on a coarser mesh of k-points.", "Vzz at other sites: Pd1 +3.66 (with η = 0.87, so of unsure sign), Pd2 +1.86, Pd3 +2.46, Pd4 +6.56, Ge −2.46. Vzz at Pd is unsure, since it's what is left of large parts that cancel, on which our codes have disagreed.", "At another element's site that isn't called unsure, a coarser mesh of k-points may change the gradient by up to a quarter, or by 0.04 × 10²¹ V/m² where it is small."]}, "run_times": {"this_property": ["r²SCAN single point with electric field gradients, 2 runs (11 atoms): 13 s (576 k-points) and 39 s (1,296 k-points) on 16 vCPUs (Intel Xeon)."]}}